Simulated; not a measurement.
{"formula": "Hf3VIr12", "space_group": "P4/mmm", "property": "relaxed structure and formation energy", "method": {"name": "r²SCAN", "program": "dft", "known_error": "On alloys and other crystals with few anions or none in our tests, it missed measured formation enthalpies by 0.05 eV per atom and volumes by 1.5% on average. Its competing phases and elements may have used any of our builds. Put on one zero, their energies agreed within 0.13 meV per atom in nine of ten, but about one magnetic run in fifty ended in another state."}, "notes": ["A learned potential took the relaxation's first steps, and DFT finished it. No distortion of lower symmetry was looked for, except any that an order of spins or orbitals brings, so the crystal may be unstable against one.", "The values with spin–orbit coupling rest on a further run, with no atom moved. All the others leave it out.", "The hull is built from a list of measured and predicted phases of these elements, in the same method. Most of those were relaxed by a learned potential and then loosely by DFT, which in a few left the potential's cell as it was.", "In our tests the cohesive energies of 22 transition metals missed by 0.4 eV per atom on average, and a compound carries its elements' errors in proportion.", "The states at the Fermi level are averaged over about 0.1 eV.", "A label such as Hf1 counts that element's sites, in the structure's order.", "The formation energy is relative to hcp Hf, bcc V and fcc Ir.", "Our list of phases has no other structure of this formula, so none was compared."], "structure": {"cell": {"a": 3.908, "c": 15.658}, "sites": [["Hf", "1a", 0, 0, 0], ["Hf", "2g", 0, 0, 0.2525], ["V", "1b", 0, 0, 0.5], ["Ir", "1c", 0.5, 0.5, 0], ["Ir", "1d", 0.5, 0.5, 0.5], ["Ir", "2h", 0.5, 0.5, 0.2542], ["Ir", "4i", 0, 0.5, 0.1273], ["Ir", "4i", 0, 0.5, 0.3833]], "relaxed_in": "r²SCAN", "before_relaxation": {"source": "a guess, made by putting other elements into another crystal's structure, and relaxing or resizing it with learned potentials", "space_group": "P4/mmm", "cell": {"a": 3.911, "c": 15.655}, "sites": [["Hf", "1a", 0, 0, 0], ["Hf", "2g", 0, 0, 0.2523], ["V", "1b", 0, 0, 0.5], ["Ir", "1c", 0.5, 0.5, 0], ["Ir", "1d", 0.5, 0.5, 0.5], ["Ir", "2h", 0.5, 0.5, 0.2537], ["Ir", "4i", 0, 0.5, 0.127], ["Ir", "4i", 0, 0.5, 0.3832]]}}, "values": {"formation_energy_eV_per_atom": -0.774, "energy_above_hull_meV_per_atom": 1, "cohesive_energy_eV_per_atom": 7.6, "band_gap_eV": 0.0, "states_at_fermi_level_per_eV_per_atom": 0.57, "unenhanced_sommerfeld_coefficient_mJ_per_K2_per_mol_of_atoms": 1.35, "density_g_per_cm3": 20.09, "volume_Å3_per_atom": 14.94, "magnetic_order": "none", "formation_energy_with_spin_orbit_eV_per_atom": -0.768, "band_gap_with_spin_orbit_eV": 0.0, "states_at_fermi_level_with_spin_orbit_per_eV_per_atom": 0.59, "dimensions_of_bonding": 3, "is_polar": false, "nearest_neighbours_Å": {"Ir–Ir": 2.67, "V–Ir": 2.67, "Hf–Ir": 2.76}, "neighbours": {"Hf1 and Hf2": "12 Ir at 2.76 to 2.83 Å [cuboctahedron]", "V": "12 Ir (8 at 2.67 and 4 at 2.76 Å) [cuboctahedron]", "Ir1, Ir3 and Ir4": "4 Hf at 2.76 to 2.79 Å and 8 Ir at 2.76 to 2.81 Å [cuboctahedron]", "Ir2": "8 Ir at 2.67 Å and 4 V at 2.76 Å [cuboctahedron]", "Ir5": "2 V at 2.67 Å, 8 Ir (2 at 2.67, 4 at 2.76 and 2 at 2.81 Å) and 2 Hf at 2.83 Å [cuboctahedron]"}, "shortest_distances_of_other_pairs_Å": {"Hf–V": 3.88, "Hf–Hf": 3.91, "V–V": 3.91}, "lowest_mixture_of_other_formulas": [{"formula": "HfIr3", "space_group": "Pm-3m", "share_of_atoms": 0.75, "formation_energy_eV_per_atom": -0.848, "structure_is_from": "the Materials Project"}, {"formula": "VIr3", "space_group": "P6_3/mmc", "share_of_atoms": 0.25, "formation_energy_eV_per_atom": -0.554, "structure_is_from": "the Materials Project"}], "energy_above_that_mixture_meV_per_atom": 1}, "notes_on_the_results": {"notes": ["The VIr₃ in the mixture lies 19 meV per atom below a measured form, which is in space group Pm-3m (COD 1538096).", "The relaxed crystal is itself among the listed phases, one built by analogy with a form of Ti₃VIr₁₂.", "No lower state came from starting with parallel spins."]}, "run_times": {"relaxation_and_ground_state": ["The learned potential PET-OMat, first guess at the structure, which DFT may not use (16 atoms): 7 s on 4 vCPUs (AMD EPYC).", "r²SCAN single point, 2 runs (16 atoms): 17 s (32 k-points, spin-polarised) and 35 s (243 k-points, light settings) on 4 vCPUs (Intel Xeon).", "r²SCAN single point, 3 runs (16 atoms): from 8 s (243 k-points, spin-polarised, light settings) to 46 s (864 k-points) on 16 vCPUs, summing to 64 s.", "r²SCAN relaxation (16 atoms, 196 k-points, 4 steps): 21 s on 16 vCPUs (Intel Xeon).", "r²SCAN single point with band energies (16 atoms, 196 k-points, bands at 111 k-points): 14 s on 16 vCPUs (AMD EPYC).", "r²SCAN single point with density of states (16 atoms, 98 k-points, 784-point k-mesh for the density of states): 18 s on 16 vCPUs (Intel Xeon).", "r²SCAN+SOC single point with density of states (16 atoms, 98 k-points, 784-point k-mesh for the density of states): 32 s on 16 vCPUs (AMD EPYC).", "Together these used 44 vCPU-minutes."]}}